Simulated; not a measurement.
{"property": "core-level binding energies and their shifts (XPS)", "surface": "bare NiSi(010), in the setting Pnma, whose b is the shortest axis", "species": "AsH3 (arsine), adsorbed whole. Its As is bonded to 1 Ni of the surface.", "structure_from": "r²SCAN+rVV10 in our DFT code relaxed it, after a search with a learned potential. It's the lowest structure found in which the adsorbate stays whole, but the search also met a lower product of a reaction. In that functional it lies at -0.99 eV from the clean slab and the free adsorbate.", "series": ["Core levels after adsorption of the hydrides of Ge, As, Se and Br on bare NiSi(010), in the setting Pnma, whose b is the shortest axis, changing the element", "Core levels after adsorption of the hydrides of group 15 on bare NiSi(010), in the setting Pnma, whose b is the shortest axis, changing the element", "Core levels after adsorption of the compounds MH3 on bare NiSi(010), in the setting Pnma, whose b is the shortest axis, changing the central atom M", "Core levels after adsorption of AsH3 on bare silicides and aluminides, changing the compound"], "slab": "The slab was cut from the bulk crystal, with 5 atomic layers. The lowest 2 are held at the bulk's places. Here its cell has 40 Ni, 40 Si, As and 3 H in all, on 1.13 nm², which makes 0.89 of the added species per nm². This five-layer slab takes a (1×2) distortion of up to 0.5 Å, which is calculated and not a measured one, and an adsorbate can change it. The clean face is metastable, as a rearranged form of a slab of 80 atoms lies about 0.1 eV lower in r²SCAN+rVV10.", "definition": "A binding energy is the energy that takes one electron out of that atom's core shell, with the other electrons relaxed and the nuclei held, as in the main line of an X-ray photoelectron spectrum (XPS). It counts from the Fermi level. For a shift from a gas, the clean face's work function is added. A shift is this line less the other, so that a positive one is a higher binding energy. Its initial-state part is the change in the depth of the shell's Kohn–Sham level without a hole, and its final-state part is the rest, which is negative where the hole is better screened. Satellites, multiplets and vibrations are left out.", "method": "Plane-wave PAW DFT in VASP 6.6.1, in r²SCAN, RPBE and PBEsol, all on that one structure, with a cutoff of 450 eV, real-space projectors, Gaussian smearing of 0.15 eV, a shifted 3×3 mesh, and the Coulomb kernel cut off across the vacuum. The PAW files are Ni, Si_GW, As_GW and H. Each energy is the difference of two self-consistent total energies, with and without the hole (ΔSCF). The hole is spherical and has no spin, and the rest of the core is frozen. The runs have no spin. The electron goes to the Fermi level. Our own classical correction, for a charge and its mirror image with the calculated dipole, takes out the repulsion of the hole's periodic images. Charges are Bader's, from critic2, and count the hole's own. They're only a rough guide to a shift, since a hole makes its atom's basin swell, and the border between two atoms of one element moves easily. So a species' gain of Bader electrons overstates what the hole draws from the slab, most of all where its atom is bonded to the surface. A bond here is a distance within about 0.4 Å of the sum of two covalent radii.", "scale": "The calculation gives only differences, so each functional is made to match one measured line of each element, which no shift depends on: As 3d5/2 at 41.7 eV from the Fermi level in arsenic (as given by the X-Ray Data Booklet); Ni 2p3/2 at 852.8 eV from the Fermi level in NiAl (as given by Hsu et al., 1988); Si 2p3/2 at 107.1 eV in SiH4 gas (our estimate from the 107.3 eV that Ozaki et al., 2016 give for Si 2p, which we take for the doublet's centre).", "known_errors": "Our lab check was on faces of metals, clean and with atoms or small molecules. r²SCAN missed 19 measured shifts of the substrate's own top atoms by 0.07 eV on average, or 20% of their mean size (RPBE by 0.06 eV and PBEsol by 0.06 eV), and by 0.1 at most, and had the right sign in 15 of the 15 of 0.2 eV or more. It missed 34 binding energies by 0.20 eV on average, or 0.05% (RPBE by 0.26 eV and PBEsol by 0.27 eV), and by 0.7 at most. In a change of those from one species or surface to another it missed by 0.29 eV, or 23% of the changes' mean size. That met our own marks. It had no case like this one, with such a species on this sort of substrate, so these values' errors may be larger. The scale of As and Ni is set in a metallic crystal, and carries over to other materials less well. On such scales r²SCAN's binding energies of gases were off from measurements by -0.1 to +0.1 eV for Sn, -1.2 to -0.3 eV for Ti, -1.1 to -0.3 eV for Cr, +0.3 to +0.4 eV for Fe and +0.2 to +0.9 eV for Co (at most 0.3%), and no other element was tested. A distance between such a line and another element's has that error too, and shifts between like compounds should be surer. On the molecules by which we chose the PAW files, r²SCAN's shifts differed on average from those of all-electron PySCF, whose whole core relaxes, by 0.07 eV for As (3%; 3 molecules; 0.03 eV in the final-state part alone), 0.08 eV for Ni (8%; 3 molecules; 0.23 eV in the final-state part alone) and 0.18 eV for Si (7%; 6 molecules; 0.11 eV in the final-state part alone). In tests on Al, Cu or Ru, a line moved by 0.02 eV on average and 0.07 at most with the holes twice as far apart, at the same coverage (6 holes, in PBEsol); by 0.01 eV on average and 0.02 at most with a finer k-mesh (6 holes, in PBEsol); by 0.04 eV on average and 0.14 at most with a cutoff of 600 eV and exact projectors (6 holes, in r²SCAN). At the top of a tall species the holes' distance moved one by 0.11 eV. No thicker slab of a metal was tested. No shift of a surface species from a free molecule was checked against measurements, and such a one also has the error of the face's vacuum level. The lines are for this coverage, and include the field of the species in the other cells. In three PBEsol tests outside metals, a quarter of the coverage moved a line by 0.14 to 0.37 eV, or 14 to 27% of the species' change to the vacuum level. A line also depends on its structure: bonds 0.02 Å shorter moved one molecule's Hf 4f by 0.22 eV.", "substrate": {"about": "Its own lines are of a hole in a supercell of 96 atoms of the bulk crystal, at the slab's calculated lattice. The scales' crystals have lattices of their own, so even a pure metal's line can differ a little from the one that sets its scale.", "binding_energy_eV": {"Ni 2p3/2": {"r²SCAN": 853.74, "RPBE": 853.68, "PBEsol": 853.66}, "Si 2p3/2": {"r²SCAN": 99.57, "RPBE": 99.68, "PBEsol": 99.77}}, "clean_face's_work_function_eV": {"r²SCAN": 4.72, "RPBE": 4.54, "PBEsol": 4.73}, "work_function_with_the_species_in_r²SCAN_eV": 4.24}, "lines": [{"line": "As 3d5/2", "atom": "As1", "which_is": "As in AsH3, bonded to 3 H, and to Ni of the surface", "atoms_like_it_with_itself": 1, "bond_lengths_ang": {"H": [1.51, 1.51, 1.51], "surface Ni": [2.33]}, "height_over_the_clean_face's_outermost_heavy_atom_ang": 2.4, "binding_energy_eV": {"r²SCAN": 42.66, "RPBE": 42.63, "PBEsol": 42.56}, "shifts": [{"from": "free AsH3's As bonded to 3 H", "eV": {"r²SCAN": -1.57, "RPBE": -1.75, "PBEsol": -1.61}, "initial-state_part_in_r²SCAN_eV": 1.47, "final-state_part_in_r²SCAN_eV": -3.04}], "in_r²SCAN": {"bader_charge_without_and_with_the_hole_e": [0.76, 0.47], "species'_gain_of_bader_electrons_with_the_hole": 0.65, "correction_for_the_hole's_images_already_included_eV": -0.03}}, {"line": "Ni 2p3/2", "atom": "Ni2", "which_is": "surface Ni bonded to 4 Si, and to As of the species", "atoms_like_it_with_itself": 1, "bond_lengths_ang": {"Si": [2.25, 2.26, 2.33, 2.36], "species As": [2.33]}, "height_over_the_clean_face's_outermost_heavy_atom_ang": 0.2, "binding_energy_eV": {"r²SCAN": 853.19, "RPBE": 853.15, "PBEsol": 853.14}, "shifts": [{"from": "the substrate's own line", "eV": {"r²SCAN": -0.55, "RPBE": -0.53, "PBEsol": -0.53}, "initial-state_part_in_r²SCAN_eV": -0.55, "final-state_part_in_r²SCAN_eV": 0.0}], "in_r²SCAN": {"bader_charge_without_and_with_the_hole_e": [-0.45, -0.07], "correction_for_the_hole's_images_already_included_eV": 0.0}}], "agreement_of_the_functionals": {"shifts_whose_sign_they_agree_on": 2, "shifts_whose_sign_they_disagree_on": 0, "their_mean_span": "0.11 eV, or 10% of the shifts' mean size"}, "clean_face's_top_atoms'_binding_energies_in_r²SCAN_eV": ["Ni bonded to 4 Si, 0.0 Å deep: 852.90", "Ni bonded to 5 Si, 0.1 Å deep: 852.82", "Ni bonded to 6 Si, 1.4 Å deep: 853.49", "Ni bonded to 6 Si, 2.0 Å deep: 853.55"], "structure": {"about": "In Å, with z along the outward normal. The atoms with lines are numbered, and the rest of the species and the slab's nearest atoms follow.", "cell_ang": [[10.179, 0.0, 0.0], [0.0, 11.095, 0.0], [0.0, 0.0, 21.0]], "atoms": ["As1 0.00 0.00 0.00", "Ni2 0.59 -0.61 -2.16", "H -0.76 1.30 0.16", "H -0.92 -0.85 0.84", "H 1.04 0.25 1.07", "Si 2.28 0.84 -2.42", "Si 1.53 -1.52 -4.01", "Si -0.84 0.27 -3.78", "Si -0.15 -2.84 -2.42", "Ni -1.92 -1.31 -2.47", "Ni 3.18 -1.29 -2.47", "Ni 0.70 1.96 -3.76", "Si -2.81 0.87 -2.40", "Si -0.25 3.61 -2.33", "Ni 0.64 -0.11 -5.63"]}, "run_times": ["the ground state of a slab in VASP, in PBEsol and then RPBE and then r²SCAN (84 atoms): 1,575 s on 16 vCPUs (AMD EPYC).", "a core hole of a slab in VASP, in PBEsol and then RPBE and then r²SCAN, 2 runs (84 atoms): 1,703 to 2,154 s each on 16 vCPUs (AMD EPYC)."]}